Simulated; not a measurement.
{"formula": "BiFeIn2O6", "space_group": "R3", "property": "magnetic ground state among collinear orders", "method": {"name": "r²SCAN+U (U = 2.5 eV on Fe)", "program": "dft", "known_error": "On oxides and halides with a U in our tests, it told rightly whether a magnet has a net moment or is an antiferromagnet in 158 of 184, missed measured ordered moments by 0.3 μB on average, and gave an order to 10 of 11 that really have none. Its competing phases and elements may have used any of our builds. Put on one zero, their energies agreed within 0.13 meV per atom in nine of ten, but about one magnetic run in fifty ended in another state."}, "notes": ["The moments are spins alone, and a site's is that within a sphere whose radius is about 0.4 of its atom's shortest bond.", "A label such as O1 counts that element's sites, in the structure's order.", "The values with spin–orbit coupling rest on a further run, with no atom moved and the spins started along c. All the others leave it out.", "In our tests on oxides, the gap in r²SCAN with a U missed measured ones by 0.5 eV on average, and was about as often too wide as too narrow."], "caution": "Some of these results are doubtful; see the notes after them.", "values": {"magnetic_order": "antiferromagnetic", "kind_of_order_is_decided_in_this_method": true, "net_moment_μB_per_formula_unit": 0.0, "site_moments_μB": {"Fe": [4.0, -4.0], "O1": [0.07, -0.07], "O2": [0.09, -0.09]}, "with_spin_orbit": {"sizes_of_spin_moments_μB": {"Fe": 4.0}}, "without_it_on_the_same_k_points": {"sizes_of_spin_moments_μB": {"Fe": 4.0}}, "list_of_orders": [{"order": "the ground state's order (spins opposed in 2/3 of the Fe–Fe pairs at 5.53 Å and 1/3 at 5.84 Å)", "energy_meV_per_magnetic_atom": -7.2}, {"order": "spins opposed in none of the Fe–Fe pairs at 5.53 Å and all at 5.84 Å", "energy_meV_per_magnetic_atom": -5.4}, {"order": "spins opposed in 2/3 of the Fe–Fe pairs at 5.53 Å and 2/3 at 5.84 Å", "energy_meV_per_magnetic_atom": -2.4}, {"order": "parallel spins", "energy_meV_per_magnetic_atom": 0}]}, "structure": {"cell": {"a": 5.531, "c": 14.667}, "sites": [["Bi", "3a", 0, 0, 0], ["Fe", "3a", 0, 0, 0.485], ["In", "3a", 0, 0, 0.2733], ["In", "3a", 0, 0, 0.7823], ["O", "9b", 0.0291, 0.2915, 0.3862], ["O", "9b", 0.0232, 0.6809, 0.5447]], "relaxed_in": "r²SCAN+U (U = 2.5 eV on Fe)", "starting_structure": "a calculated one from the Alexandria database"}, "ground_state": {"method": "r²SCAN+U", "program": "dft", "energy_above_hull_meV_per_atom": 94}, "notes_on_the_results": {"notes": ["By their coarse meshes of k-points, the list's energies can be several meV off.", "Spins are opposed in 2/3 of the Fe–Fe pairs at 5.53 Å and in 1/3 at 5.84 Å. The spins form alternating (101) layers, 4.6 Å apart.", "This is the lowest state found from five collinear starts. The list's distances and energies, per Fe, are from rougher runs with fewer k-points, on the structure relaxed from parallel spins. With the full k-points, and relaxed only where that promised a gain, this state lies 7.3 meV per Fe below parallel spins. Relaxing this order promised next to no gain, so its structure is the one to which the parallel start relaxed. The list leaves out the state without moments, which lies at +2778."]}}